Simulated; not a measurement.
{"formula": "K8As2Te", "space_group": "Immm", "property": "effective masses", "method": {"name": "r²SCAN+rVV10 without spin–orbit coupling or phonons, as the bare bands' conductivity masses, averaged over each edge's carriers at 300 K", "program": "The DFT code and BoltzTraP2 26.3.1", "known_error": "We have no test on bands as narrow as its holes', whose masses depend strongly on the functional, and whose real carriers often hop as small polarons, while in our tests the electrons' masses of 12 semiconductors were 8% off HSE06's."}, "notes": ["A carrier's mass is the harmonic mean over directions.", "The distance to the next band is the least at one k-point, among the states within 0.1 eV of the edge.", "Spin–orbit coupling on its heavy atoms can change the masses markedly.", "Coordinates of k are in the reciprocal axes of the conventional cell.", "The remaining notes are on the crystal's structure and ground state.", "Without spin–orbit coupling, a narrow gap in r²SCAN+rVV10 of a compound of Sb, Te, Hg or Tl can be too wide as well as too narrow."], "structure": {"cell": {"a": 5.545, "b": 8.307, "c": 16.807}, "sites": [["K", "4g", 0, 0.2954, 0], ["K", "4i", 0, 0, 0.1713], ["K", "8l", 0, 0.2267, 0.3398], ["As", "4j", 0.5, 0, 0.3186], ["Te", "2b", 0, 0.5, 0.5]], "relaxed_in": "r²SCAN+rVV10", "starting_structure": "a calculated one from the Alexandria database"}, "values": {"electron_mass_mₑ": 0.22, "electron_masses_by_direction_mₑ": {"along b": 0.21, "along a": 0.22, "along c": 0.23}, "electron_density_of_states_mass_mₑ": 0.21, "effective_density_of_conduction_states_at_300_K_per_cm3": 2.4e+18, "conduction_bottom_at": "Γ", "distance_to_the_next_conduction_band_eV": 1.03, "hole_mass_mₑ": 4.8, "hole_masses_by_direction_mₑ": {"along a": 2.1, "along c": 11, "along b": 14}, "hole_density_of_states_mass_mₑ": 13, "effective_density_of_valence_states_at_300_K_per_cm3": 1.1e+21, "valence_top_at": "near k = (0.32, 0.01, 1)", "distance_to_the_next_valence_band_eV": 0.0}, "ground_state": {"method": "r²SCAN+rVV10", "program": "dft", "energy_above_hull_meV_per_atom": 2, "magnetic_order": "none"}, "run_times": {"this_property": ["r²SCAN+rVV10 single point with band energies, 6 runs (11 atoms, 60 k-points): from 5 s (bands at 30 k-points) to 39 s (bands at 320 k-points) on 16 vCPUs, summing to 2.1 min.", "r²SCAN+rVV10 single point with band energies (11 atoms, 60 k-points, bands at 1 k-point): 12 s on 4 vCPUs (Intel Xeon).", "BoltzTraP2, band interpolation and Boltzmann transport (11 atoms, 6 bands, 490 irreducible k-points): 14 s on 4 vCPUs (AMD EPYC).", "Together these used 35 vCPU-minutes."]}}